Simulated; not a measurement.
{"formula": "K3TaO4", "space_group": "Fmm2", "property": "spin–orbit splittings at the band edges", "method": {"name": "r²SCAN with spin–orbit coupling", "program": "dft", "known_error": "In our tests on 11 semiconductors with no atom heavier than tellurium, r²SCAN's split-off energies were typically 5% under the measured ones (in Carrier and Wei, arXiv:cond-mat/0403409), while its gaps are usually too narrow, and its spin splittings have had only one test against measurement (Sakano et al., arXiv:1205.3005)."}, "notes": ["The bands, and so the gap, were made self-consistent with spin–orbit coupling, with no atom moved.", "Coordinates of k are in the reciprocal axes of the conventional cell.", "The remaining notes are on the crystal's structure and ground state.", "In a wide-gap oxide of Ti, V, Nb, Ta, Mo or W, the gap in r²SCAN is typically 0 to 15% below the measured edge of absorption, by our tests."], "caution": "The crystal's structure or ground state is in some doubt; see the notes after the results.", "structure": {"cell": {"a": 8.087, "b": 10.482, "c": 7.043}, "sites": [["K", "4a", 0, 0, 0], ["K", "8b", 0.25, 0.25, 0.1645], ["Ta", "4a", 0, 0, 0.499], ["O", "8c", 0, 0.1547, 0.3662], ["O", "8d", 0.1805, 0, 0.66]], "relaxed_in": "r²SCAN", "starting_structure": "a calculated one, made by putting other elements into a structure from the Materials Project or the Crystallography Open Database and relaxing it with the learned potential PET-OMat"}, "values": {"r²SCAN_gap_without_the_coupling_eV": 4.66, "r²SCAN_gap_with_the_coupling_eV": 4.66, "valence_top_at": "zone-boundary point k = (1, 0, 0)", "conduction_bottom_at": "Γ", "valence_spin_splitting_meV": 0, "valence_spin_splitting_coefficient_α_eV_Å": "under 0.05", "conduction_spin_splitting_meV": 0, "conduction_spin_splitting_coefficient_α_eV_Å": "under 0.05"}, "ground_state": {"method": "r²SCAN", "program": "dft", "energy_above_hull_meV_per_atom": 37, "magnetic_order": "none"}, "notes_on_the_results": {"notes": ["Without the coupling, neither edge is a threefold level that lies clear of the other bands, so no split-off energy is given.", "Spins at the valence edge: the band's two branches lie within 1 meV of each other. Near the zone-boundary point k = (1, 0, 0) they have no splitting that is linear in k, or one with a coefficient under 0.05 eV Å. The fit gives about 0.006, which is too small to be resolved here.", "Spins at the conduction edge: the band's two branches lie within 1 meV of each other. Near Γ they have no splitting that is linear in k, or one with a coefficient under 0.05 eV Å. The fit gives about 0.030, which is too small to be resolved here.", "The remaining notes are on the crystal's structure and ground state.", "The crystal's relaxation moved far from the starting structure.", "The crystal lies 37 meV per atom above another structure of this formula, one built by analogy with a form of K₃BiO₄, in space group P-1."]}, "run_times": {"this_property": ["r²SCAN+SOC single point with band energies (8 atoms, 75 k-points, with a search for the band edges over many further k-points): 19 s on 16 vCPUs (Intel Xeon)."]}}